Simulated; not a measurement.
{"material": "amorphous SiO₂/largely crystalline HfO₂ with an oxide layer of 50% Al and 50% Ca", "family": "dipole layers between amorphous silica and largely crystalline hafnia", "design": {"dopant": "Ca", "codopant": "Al", "share": 50}, "added_cations_1e14_per_cm2": {"Al": 3.63, "Ca": 3.63}, "method": "Learned potentials made this structure. NEP89 quenched the two films, and PET-MAD relaxed them, and then, with every mass set to 25 u, melted the middle of the stack at 5000 K, held it at 3200 K for 4.5 ps, cooled it to 1400 K in 9 ps and then to 100 K, and relaxed it. r²SCAN at 500 eV (PAW, Γ point, dipole correction) then relaxed it for up to 12 steps, towards 0.12 eV/Å. Atoms tagged 0 stayed where the potentials put them, and those tagged 2 moved as one body. The undoped stacks' and crystalline oxides' values were calculated beforehand in the DFT code, with the same PAW files. A threshold shift is the vacuum step of a blank, which is the same stack with a layer of HfO₂, less this stack's.", "check_against_measurements": "This method missed its check: for six elements, differences between mean shifts were 0.32 V off, where 0.25 was allowed and predicting no change gives 0.44. That supports a large change's direction, and not its size. The other quantities are unchecked. Measured with Al alone, in other stacks: +40 mV for each 10¹⁴/cm² (Suarez-Segovia et al., IEEE Electron Device Letters), and +0.12 V for 0.56 nm of its oxide (Zheng et al., IEEE Transactions on Electron Devices, 2022). No measured shift was compared for Ca.", "limits": "There is no silicon channel, gate metal or fixed charge, and the layer was put at the interface by hand. The potentials have no explicit long-range electrostatics. PET-MAD's energies favour large dipoles more than r²SCAN's do, so it probably exaggerates differences between layers. The slab's free faces can set its gap. The melt's height is fixed by an assumed volume for each oxide, which the added thickness mostly repeats.", "note": "This is one small glass. Its step scatters from glass to glass by 0.6 to 1.2 V, depending on the layer, so only the mean of many is a prediction. A state's shares are as the DFT code divides it among the atoms, and another division would give other shares.", "zero_of_the_shifts": "The blank only adds HfO₂ to HfO₂, which should shift nothing, yet its vacuum step lies 0.26 ± 0.05 V from that of the stack with no layer, for an unknown cause. So the zero of these shifts is unsure by about that much, and those from the blank were mostly more negative than the measured ones.", "threshold_shift_of_all_cells_V": {"mean": -0.407, "standard_error": 0.08, "cells": 128, "mean_from_the_stack_with_no_layer": -0.143}, "r2SCAN": {"vacuum_step_hafnia_less_silica_eV": -1.302, "slab_gap_eV": 4.097, "highest_filled_state_shares": {"O": 0.94, "Si": 0.0, "Hf": 0.01, "Al": 0.02, "Ca": 0.03}, "lowest_empty_state_shares": {"O": 0.4, "Si": 0.0, "Hf": 0.6, "Al": 0.0, "Ca": 0.0}, "threshold_shift_V": -0.324, "largest_force_left_eV_per_angstrom": 0.108, "dopants": {"Al": {"effective_coordination_number": 4.05, "oxygen_bond_angstrom": 1.777, "share_of_its_oxygens_on_Si": 0.67, "share_of_its_oxygens_on_Hf": 0.4}, "Ca": {"effective_coordination_number": 5.33, "oxygen_bond_angstrom": 2.351, "share_of_its_oxygens_on_Si": 0.3, "share_of_its_oxygens_on_Hf": 0.65}}, "Si_O_Si_bridges": 42, "oxygens_on_one_Si": 12, "O_O_bonds": 0}, "structure_from_the_learned_potentials": {"cell_angstrom": [10.5, 10.5, 29.0], "elements": "O Si O O O O O O O O O O O Si Si Si O O Si Si O O O O Si Si O Si Si O Si O Si O O O O Si O Si Si O O O Si O O O O O Si O O O O O O O Si O Si O Si O O Si Si Si Si O O O O Hf O O O Hf O O O Hf O O Hf O O Hf Hf O O Hf O O O O Hf O O O O Hf Hf O Hf O Hf Hf O Hf O O O Hf O O Hf O O Hf O O O Hf Hf O Hf O O O O Hf Hf O O Hf O O O O O Hf O O Al Ca O Ca O O O O Al O Al O O Ca O Ca O Al", "tags": "100110001110111100110010000011100110110001111101011010011110000111001100121121222111221122211111122121222221211212221121221121112212211221112221111111111111111111", "positions_angstrom": [[6.168, 8.655, 13.342], [8.002, 7.991, 6.325], [7.133, 3.147, 7.696], [7.866, 6.595, 9.81], [9.409, 5.147, 12.012], [8.863, 3.274, 5.788], [6.727, 7.056, 5.938], [1.797, 2.548, 8.775], [7.08, 8.087, 15.853], [1.898, 4.451, 13.7], [3.004, 6.928, 13.98], [3.029, 1.208, 6.861], [3.409, 7.827, 10.098], [5.76, 9.918, 12.466], [9.492, 3.563, 12.091], [4.672, 3.882, 15.05], [7.755, 9.486, 5.663], [6.931, 1.698, 5.439], [2.198, 5.855, 13.026], [4.184, 1.734, 12.818], [6.109, 5.636, 8.071], [7.339, 0.576, 7.799], [8.021, 2.838, 12.22], [2.779, 5.827, 8.677], [5.842, 5.8, 6.484], [6.678, 1.872, 8.566], [9.803, 2.257, 8.244], [6.895, 0.259, 6.241], [4.55, 8.892, 9.739], [8.876, 7.935, 13.403], [9.642, 3.993, 15.032], [10.271, 7.116, 8.456], [10.006, 3.238, 6.925], [1.548, 1.498, 14.937], [5.328, 2.344, 11.841], [5.298, 10.439, 6.243], [5.062, 5.81, 10.324], [6.884, 1.91, 11.59], [10.113, 4.796, 7.371], [2.876, 5.554, 7.077], [8.895, 7.682, 9.114], [7.193, 2.021, 10.032], [10.026, 3.135, 13.621], [4.875, 9.732, 11.104], [0.088, 9.842, 10.757], [10.395, 2.943, 10.844], [8.03, 8.326, 7.91], [2.684, 5.691, 11.465], [1.516, 6.285, 6.492], [4.86, 0.387, 13.479], [1.848, 10.415, 12.312], [4.183, 9.732, 8.409], [7.035, 0.354, 12.038], [0.881, 2.665, 6.276], [4.234, 6.1, 6.353], [9.496, 8.756, 10.257], [3.934, 2.768, 14.013], [2.769, 1.255, 12.128], [3.461, 6.217, 10.136], [3.01, 3.944, 6.883], [10.464, 6.344, 7.032], [6.355, 4.455, 5.669], [4.367, 0.51, 7.446], [9.457, 5.53, 14.754], [0.176, 0.562, 9.736], [6.264, 6.493, 9.43], [2.219, 2.569, 7.195], [7.271, 3.165, 6.083], [0.337, 2.145, 9.477], [5.87, 8.06, 9.338], [9.401, 7.14, 6.026], [5.075, 1.674, 8.349], [8.483, 9.469, 18.49], [9.163, 9.948, 23.133], [7.425, 1.512, 19.967], [3.799, 9.889, 19.627], [5.663, 8.484, 21.74], [9.312, 5.879, 19.362], [2.163, 0.707, 21.553], [2.164, 3.232, 21.741], [7.414, 0.741, 23.509], [7.334, 7.968, 17.808], [0.644, 4.767, 19.045], [7.885, 10.432, 14.825], [7.412, 7.366, 22.029], [3.911, 5.992, 23.501], [5.848, 9.415, 18.224], [4.199, 2.859, 17.74], [2.163, 9.949, 23.134], [3.914, 8.8, 23.561], [9.161, 0.701, 21.55], [5.618, 0.505, 19.48], [9.219, 1.685, 17.752], [5.417, 6.914, 17.76], [0.975, 8.914, 15.561], [7.347, 6.758, 19.724], [7.452, 2.983, 17.444], [3.913, 0.742, 23.504], [2.163, 8.482, 21.742], [3.905, 1.216, 16.501], [5.664, 5.958, 21.548], [2.184, 6.017, 19.398], [3.913, 2.117, 22.034], [9.163, 3.227, 21.745], [5.663, 4.701, 23.13], [7.41, 3.551, 23.559], [3.912, 7.368, 22.031], [0.227, 3.074, 18.106], [7.412, 8.8, 23.556], [3.888, 8.515, 18.084], [4.09, 1.912, 19.716], [0.414, 3.548, 23.559], [0.323, 2.018, 19.903], [5.664, 9.95, 23.133], [9.165, 8.479, 21.741], [0.41, 5.99, 23.509], [9.226, 0.52, 19.44], [2.318, 7.224, 17.864], [9.166, 5.951, 21.548], [2.132, 0.626, 19.373], [2.157, 5.956, 21.551], [3.914, 3.551, 23.559], [8.803, 4.128, 18.466], [2.562, 10.429, 15.77], [0.412, 7.362, 22.035], [4.075, 8.997, 16.055], [5.429, 5.714, 19.363], [1.666, 9.427, 11.008], [0.414, 8.798, 23.561], [7.412, 5.992, 23.501], [3.637, 4.666, 18.939], [2.163, 4.7, 23.132], [7.412, 2.114, 22.035], [0.392, 7.118, 19.924], [3.937, 7.144, 19.929], [0.413, 2.114, 22.033], [5.663, 3.234, 21.739], [0.473, 10.017, 19.515], [3.311, 3.914, 16.06], [2.224, 9.939, 17.681], [5.666, 0.708, 21.552], [9.163, 4.699, 23.133], [0.411, 0.739, 23.505], [8.395, 3.216, 15.676], [9.585, 6.4, 13.244], [0.346, 8.477, 17.785], [0.146, 0.115, 12.315], [5.074, 7.199, 14.952], [9.103, 6.934, 17.739], [6.052, 1.528, 17.813], [2.371, 9.596, 13.587], [0.828, 6.872, 13.082], [1.635, 8.07, 14.2], [5.168, 5.15, 14.313], [1.966, 3.242, 15.003], [6.063, 4.038, 18.529], [5.705, 3.231, 16.114], [5.885, 0.104, 15.963], [2.082, 2.264, 18.045], [9.77, 0.885, 14.445], [0.45, 3.675, 16.024], [7.727, 8.768, 14.34]]}, "structure_after_r2SCAN": {"cell_angstrom": [10.5, 10.5, 29.0], "elements": "O Si O O O O O O O O O O O Si Si Si O O Si Si O O O O Si Si O Si Si O Si O Si O O O O Si O Si Si O O O Si O O O O O Si O O O O O O O Si O Si O Si O O Si Si Si Si O O O O Hf O O O Hf O O O Hf O O Hf O O Hf Hf O O Hf O O O O Hf O O O O Hf Hf O Hf O Hf Hf O Hf O O O Hf O O Hf O O Hf O O O Hf Hf O Hf O O O O Hf Hf O O Hf O O O O O Hf O O Al Ca O Ca O O O O Al O Al O O Ca O Ca O Al", "tags": "100110001110111100110010000011100110110001111101011010011110000111001100121121222111221122211111122121222221211212221121221121112212211221112221111111111111111111", "positions_angstrom": [[6.276, 8.444, 13.155], [8.002, 7.991, 6.325], [7.133, 3.147, 7.696], [7.885, 6.582, 9.811], [9.391, 4.962, 11.943], [8.863, 3.274, 5.788], [6.727, 7.056, 5.938], [1.797, 2.548, 8.775], [7.171, 7.769, 15.632], [1.98, 4.184, 13.591], [3.094, 6.659, 13.843], [3.029, 1.208, 6.861], [3.46, 7.757, 10.128], [5.86, 9.756, 12.363], [9.518, 3.389, 12.056], [4.778, 3.574, 14.949], [7.755, 9.486, 5.663], [6.931, 1.698, 5.439], [2.266, 5.583, 12.92], [4.239, 1.494, 12.732], [6.109, 5.636, 8.071], [7.339, 0.576, 7.799], [8.055, 2.667, 12.249], [2.779, 5.827, 8.677], [5.842, 5.8, 6.484], [6.678, 1.872, 8.566], [9.803, 2.257, 8.244], [6.895, 0.259, 6.241], [4.56, 8.838, 9.694], [8.995, 7.725, 13.256], [9.775, 3.768, 14.944], [10.271, 7.116, 8.456], [10.006, 3.238, 6.925], [1.643, 1.199, 14.798], [5.375, 2.16, 11.793], [5.298, 10.439, 6.243], [5.116, 5.772, 10.334], [6.94, 1.769, 11.556], [10.113, 4.796, 7.371], [2.876, 5.554, 7.077], [8.895, 7.682, 9.114], [7.248, 1.995, 10.013], [10.128, 2.933, 13.53], [4.923, 9.676, 11.037], [0.106, 9.786, 10.688], [10.424, 2.791, 10.83], [8.03, 8.326, 7.91], [2.736, 5.481, 11.362], [1.516, 6.285, 6.492], [4.95, 0.174, 13.411], [1.898, 10.221, 12.216], [4.183, 9.732, 8.409], [7.123, 0.202, 11.936], [0.881, 2.665, 6.276], [4.234, 6.1, 6.353], [9.45, 8.754, 10.246], [3.942, 2.509, 13.927], [2.844, 1.034, 12.019], [3.513, 6.145, 10.115], [3.01, 3.944, 6.883], [10.464, 6.344, 7.032], [6.355, 4.455, 5.669], [4.367, 0.51, 7.446], [9.606, 5.312, 14.681], [0.215, 0.483, 9.642], [6.292, 6.47, 9.43], [2.219, 2.569, 7.195], [7.271, 3.165, 6.083], [0.355, 2.074, 9.441], [5.873, 8.02, 9.266], [9.401, 7.14, 6.026], [5.075, 1.674, 8.349], [8.605, 9.02, 18.228], [9.262, 9.451, 22.907], [7.532, 1.048, 19.732], [3.89, 9.443, 19.398], [5.762, 7.988, 21.514], [9.416, 5.429, 19.149], [2.262, 0.211, 21.327], [2.263, 2.736, 21.516], [7.512, 0.245, 23.283], [7.44, 7.526, 17.575], [0.751, 4.339, 18.806], [7.953, 10.175, 14.687], [7.511, 6.869, 21.804], [4.01, 5.496, 23.275], [5.958, 8.961, 18.036], [4.309, 2.461, 17.589], [2.262, 9.453, 22.909], [4.013, 8.304, 23.335], [9.26, 0.205, 21.324], [5.708, 0.054, 19.267], [9.337, 1.233, 17.497], [5.525, 6.474, 17.514], [1.038, 8.618, 15.372], [7.446, 6.326, 19.51], [7.559, 2.554, 17.292], [4.012, 0.245, 23.279], [2.262, 7.986, 21.516], [3.999, 0.855, 16.323], [5.763, 5.462, 21.322], [2.285, 5.582, 19.169], [4.012, 1.62, 21.808], [9.262, 2.731, 21.519], [5.762, 4.205, 22.904], [7.509, 3.055, 23.334], [4.01, 6.872, 21.806], [0.333, 2.636, 17.91], [7.511, 8.303, 23.33], [3.981, 8.087, 17.852], [4.18, 1.453, 19.522], [0.513, 3.052, 23.334], [0.413, 1.553, 19.68], [5.763, 9.454, 22.907], [9.264, 7.982, 21.516], [0.509, 5.493, 23.284], [9.327, 0.064, 19.201], [2.422, 6.788, 17.631], [9.265, 5.455, 21.323], [2.224, 0.184, 19.158], [2.256, 5.46, 21.325], [4.012, 3.055, 23.333], [8.909, 3.644, 18.352], [2.653, 10.097, 15.598], [0.511, 6.866, 21.809], [4.164, 8.64, 15.844], [5.534, 5.298, 19.142], [1.663, 9.299, 10.876], [0.512, 8.302, 23.335], [7.511, 5.496, 23.275], [3.749, 4.235, 18.763], [2.262, 4.204, 22.907], [7.511, 1.618, 21.809], [0.493, 6.667, 19.697], [4.037, 6.706, 19.7], [0.512, 1.617, 21.808], [5.762, 2.738, 21.513], [0.567, 9.564, 19.297], [3.431, 3.619, 15.963], [2.318, 9.52, 17.476], [5.764, 0.212, 21.327], [9.262, 4.203, 22.907], [0.51, 0.243, 23.279], [8.531, 2.971, 15.573], [9.669, 6.18, 13.161], [0.434, 8.04, 17.558], [0.21, -0.01, 12.254], [5.199, 6.882, 14.714], [9.185, 6.457, 17.512], [6.144, 1.102, 17.624], [2.467, 9.324, 13.414], [0.908, 6.601, 12.952], [1.727, 7.801, 14.025], [5.3, 4.808, 14.176], [2.104, 2.94, 14.858], [6.171, 3.603, 18.364], [5.818, 2.839, 15.94], [5.964, -0.28, 15.805], [2.184, 1.846, 17.858], [9.81, 0.711, 14.421], [0.588, 3.376, 15.893], [7.827, 8.531, 14.169]]}, "run_times": ["melt and quench of 2 cells with the learned potential PET-MAD, 64 runs (162 atoms): 1,917 to 4,628 s each on 4 vCPUs (AMD EPYC, Intel Xeon).", "r²SCAN relaxation, 128 runs (162 atoms): 103 to 1,247 s each on 16 vCPUs (AMD EPYC, Intel Xeon).", "HSE06 single point, 4 runs (162 atoms): 404 to 486 s each on 16 vCPUs (AMD EPYC)."]}